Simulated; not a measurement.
{"formula": "Nb2Fe3Ge", "space_group": "R-3m", "property": "altermagnetism and spin splitting", "method": {"name": "r²SCAN", "program": "dft", "known_error": "Its classing of a given order agreed with a second analysis for all 137 antiferromagnets in our tests, so it is as sure as the calculated order and structure."}, "notes": ["The remaining notes are on the crystal's structure and ground state.", "r²SCAN puts the magnetic metals Cr, Fe and Co too low in energy beside many of their compounds, so one that has been made can seem unstable, most of all where that element is among its competing phases.", "r²SCAN can give a metal moments that are too large, or that the real one lacks, and can choose the wrong order."], "caution": "The crystal's structure or ground state is in some doubt; see the notes after the results.", "structure": {"cell": {"a": 4.854, "c": 12.272}, "sites": [["Nb", "6c", 0, 0, 0.375], ["Fe", "9d", 0.5, 0, 0.5], ["Ge", "3a", 0, 0, 0]], "relaxed_in": "r²SCAN", "starting_structure": "a calculated one from the Alexandria database"}, "values": {"is_altermagnet": false, "largest_spin_moment_within_a_sphere_μB": 2.48}, "ground_state": {"method": "r²SCAN", "program": "dft", "energy_above_hull_meV_per_atom": 29, "magnetic_order": "antiferromagnetic"}, "notes_on_the_results": {"notes": ["In the calculated order, spins are parallel out to 4.20 Å, and opposed in all of the Fe–Fe pairs at 4.32 Å and in none at 4.85 Å. The real crystal's pattern can be another.", "It isn't an altermagnet, since a translation takes one spin's atoms to the other's, which makes the two spins' bands the same at every k-point. None of the orders that were searched is one.", "The remaining notes are on the crystal's structure and ground state.", "Another structure of this formula, one built by analogy with a form of Nb₂Co₃Ge, in space group P6_3/mmc, lies 10 meV per atom below the crystal."]}}